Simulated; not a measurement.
{"formula": "Cu(NH3)2CO3", "space_group": "P2_1/c", "property": "electric field gradients and quadrupole couplings", "method": {"name": "r²SCAN+U+rVV10 (U = 3 eV on Cu)", "program": "dft", "known_error": "In our tests on 74 crystals, none a known magnet or with a U, 83 quadrupole couplings lay typically 10% from the measured ones, but small ones can be far off, and in four salts with nearly degenerate d orbitals Fe's Mössbauer splittings were mostly 1.6 to 3 times too large."}, "notes": ["The gradients are for atoms at rest. Vzz is the tensor's principal value of largest size. A coupling is the size of eQVzz/h, for the isotope's tabulated quadrupole moment Q (Stone, IAEA, INDC(NDS)-0833, 2021). A site's number counts its element's sites in the structure's order.", "The gradients are those of the magnetic state, whose order, uneven filling of the orbitals or slight distortion can give a site a gradient or an asymmetry that the structure's symmetry forbids. Where it makes a site's atoms differ, the largest is given. An NQR line leaves out the hyperfine field of that order, which would split it.", "Our tests had no ²H, and no ¹⁴N in a molecule. Where water or a CH₃, NH₃ or NH₄ group turns, a measured coupling is an average, and can be far smaller.", "The remaining notes are on the crystal's structure and ground state.", "In our tests on ten oxides and oxychlorides of divalent Cu, the gap in r²SCAN with a U missed measured ones by 0.4 eV on average, and was from 1.0 too narrow to 0.4 too wide.", "r²SCAN+U+rVV10 can choose the wrong magnetic order, or give one to a crystal that really has none."], "caution": "Some of these results are doubtful; see the notes after them.", "values": {"sites": {"Cu": {"Vzz_1e21_V_per_m2": -10.8, "asymmetry": 0.06, "Vzz_axis": "at 87° to its shortest bond (to N)", "isotope": "63Cu", "quadrupole_coupling_size_MHz": 57.2, "highest_NQR_line_MHz": 28.6}, "C": {"Vzz_1e21_V_per_m2": 2.87, "asymmetry": 0.24}, "O1": {"Vzz_1e21_V_per_m2": 10.4, "asymmetry": 0.28, "isotope": "17O", "quadrupole_coupling_size_MHz": 6.41, "highest_NQR_line_MHz": 1.89}, "O2": {"Vzz_1e21_V_per_m2": -11.6, "asymmetry": 0.89, "isotope": "17O", "quadrupole_coupling_size_MHz": 7.16, "highest_NQR_line_MHz": 1.93}, "O3": {"Vzz_1e21_V_per_m2": 10.3, "asymmetry": 0.29, "isotope": "17O", "quadrupole_coupling_size_MHz": 6.35, "highest_NQR_line_MHz": 1.87}, "N1": {"Vzz_1e21_V_per_m2": -4.57, "asymmetry": 0.06, "isotope": "14N", "quadrupole_coupling_size_MHz": 2.26, "highest_NQR_line_MHz": 1.73}, "N2": {"Vzz_1e21_V_per_m2": -4.0, "asymmetry": 0.11, "isotope": "14N", "quadrupole_coupling_size_MHz": 1.97, "highest_NQR_line_MHz": 1.54}, "H1": {"Vzz_1e21_V_per_m2": 3.25, "asymmetry": 0.04, "isotope": "2H", "quadrupole_coupling_size_MHz": 0.225, "highest_NQR_line_MHz": 0.171}, "H2": {"Vzz_1e21_V_per_m2": 3.29, "asymmetry": 0.08, "isotope": "2H", "quadrupole_coupling_size_MHz": 0.228, "highest_NQR_line_MHz": 0.175}, "H3": {"Vzz_1e21_V_per_m2": 3.27, "asymmetry": 0.06, "isotope": "2H", "quadrupole_coupling_size_MHz": 0.226, "highest_NQR_line_MHz": 0.173}, "H4": {"Vzz_1e21_V_per_m2": 3.48, "asymmetry": 0.07, "isotope": "2H", "quadrupole_coupling_size_MHz": 0.241, "highest_NQR_line_MHz": 0.184}, "H5": {"Vzz_1e21_V_per_m2": 3.18, "asymmetry": 0.06, "isotope": "2H", "quadrupole_coupling_size_MHz": 0.22, "highest_NQR_line_MHz": 0.168}, "H6": {"Vzz_1e21_V_per_m2": 3.21, "asymmetry": 0.08, "isotope": "2H", "quadrupole_coupling_size_MHz": 0.222, "highest_NQR_line_MHz": 0.171}}}, "structure": {"cell": {"a": 5.598, "b": 10.552, "c": 7.182, "beta": 96.78}, "sites": [["Cu", "4e", 0.1343, 0.0717, 0.1903], ["C", "4e", 0.2694, 0.2541, 0.518], ["O", "4e", 0.0628, 0.2436, 0.0841], ["O", "4e", 0.3512, 0.1563, 0.4472], ["O", "4e", 0.3858, 0.139, 0.0346], ["N", "4e", 0.185, 0.5384, 0.2213], ["N", "4e", 0.2645, 0.6012, 0.7349], ["H", "4e", 0.1343, 0.6637, 0.7624], ["H", "4e", 0.1813, 0.0211, 0.6088], ["H", "4e", 0.2895, 0.0062, 0.8279], ["H", "4e", 0.2776, 0.6173, 0.1909], ["H", "4e", 0.348, 0.6331, 0.6247], ["H", "4e", 0.3904, 0.6026, 0.8504]], "relaxed_in": "r²SCAN+U+rVV10 (U = 3 eV on Cu)", "starting_structure": "a calculated one from the Materials Project"}, "ground_state": {"method": "r²SCAN+U+rVV10", "program": "dft", "energy_above_hull_meV_per_atom": 38, "magnetic_order": "antiferromagnetic"}, "notes_on_the_results": {"notes": ["Among the atoms of Cu, Vzz lies along 2 different directions.", "By Löwdin's projections, Cu's d orbitals hold 9.34 electrons, and dxy + dx²−y² − (dxz + dyz)/2 − dz² is −0.58, with z along the axis of Vzz. These counts move charge from anions to cations, so they compare only between sites with like neighbours, and to about 0.03 electron. A positive imbalance makes Vzz more positive, but uneven p orbitals, which aren't counted, often outweigh it.", "Where the asymmetry is near 1, Vzz's sign and axis say little.", "The remaining notes are on the crystal's structure and ground state.", "The lowest calculated mixture of competing phases rests on the fitted energy of Cu, with which that metal's compounds are usually off by 0.1 eV for each of its atoms, and seldom by over 0.3. Alloys and other metal-rich compounds of Cu are left out in r²SCAN+U+rVV10, and one of them might lower the mixture.", "The electrons with a U may settle in several states, and this is the lowest that a search found in this cell."]}, "run_times": {"this_property": ["r²SCAN+U+rVV10 single point with electric field gradients (52 atoms, 108 k-points, spin-polarised): 2.1 min on 16 vCPUs (AMD EPYC).", "r²SCAN+U+rVV10 single point (52 atoms, 108 k-points, spin-polarised): 2.1 min on 16 vCPUs (AMD EPYC).", "Together these used 69 vCPU-minutes."]}}